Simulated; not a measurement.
{"formula": "Sc2Rh3In", "space_group": "P-3m1", "property": "orbital make-up of the electronic states", "method": {"name": "r²SCAN, with Löwdin's projections of the states", "program": "our DFT code", "known_error": "In our tests on 61 crystals, our DFT code and VASP agreed within 0.05 eV on a centre and 1 point on a share nine times in ten, but another choice of orbitals often changes a share by 10 to 60% of itself, and typically moves a centre by 0.1 eV, or by 0.3 for an early metal's d and 0.7 for a metal's p."}, "notes": ["Our DFT code projects the states on free atoms' orbitals, made orthogonal by Löwdin's method, and our own script averages over energy, so counts and shares are approximate.", "A shell's centre is the mean energy of the middle 80% of its filled states, over all its element's atoms, and its marks are the means around their 10% and 90% points. Its count includes its share of the bonds, so a formally empty shell has one too.", "Energies are from the Fermi level, and states are counted down to −12 eV, or −17 for Sc 3d, In 5s and In 5p. A shell may have gaps between its marks, so its centre is a mean and needn't be a level. Weight in a distant band can pull a mark far out, and the centre too.", "Densities of states are of both spins, and are converged to about 5%, except beside narrow peaks and in dips. Those at the Fermi level are averaged over about 0.1 eV, so beside a steep edge they take in its tail.", "The rest of the states lies in shells that aren't named, such as most elements' outer s, or in no orbital, as between the atoms. Most metals' empty p shells aren't projected on, so their neighbours' counts and shares take in part of that weight.", "The d shell of Sc is wide enough to take in part of the neighbours' states, so its weight in the filled states and at the Fermi level can be too high.", "These states are calculated without spin–orbit coupling, which would split In 5p."], "values": {"filled_shells": {"Sc 3d": {"electrons_per_atom": 1.8, "centre_eV": -2.78, "lower_mark_eV": -4.7, "upper_mark_eV": -0.8}, "Rh 4d": {"electrons_per_atom": 8.4, "centre_eV": -2.84, "lower_mark_eV": -4.2, "upper_mark_eV": -1.7}, "In 5s": {"electrons_per_atom": 1.1, "centre_eV": -6.71, "lower_mark_eV": -8.0, "upper_mark_eV": -1.9}, "In 5p": {"electrons_per_atom": 2.3, "centre_eV": -3.54, "lower_mark_eV": -5.2, "upper_mark_eV": -0.9}}, "states_at_the_fermi_level_per_eV_per_atom": 0.19, "mean_states_per_eV_per_atom_in_ranges_from_the_fermi_level": {"−1.5 to 0 eV": 0.36, "−0.3 to 0 eV": 0.14, "0 to 0.3 eV": 0.5, "0 to 1.5 eV": 0.62}, "shares_at_the_fermi_level_percent": {"Sc 3d": 40, "Rh 4d": 31, "In 5p": 16, "the rest": 13}, "states_at_the_fermi_level_per_eV_per_atom_of_its_element": {"Sc 3d": 0.23, "Rh 4d": 0.12, "In 5s": 0.004, "In 5p": 0.18}}, "structure": {"cell": {"a": 4.53, "c": 11.069}, "sites": [["Sc", "1a", 0, 0, 0], ["Sc", "1b", 0, 0, 0.5], ["Sc", "2d", "1/3", "2/3", 0.1722], ["Rh", "2c", 0, 0, 0.2467], ["Rh", "2d", "1/3", "2/3", 0.4183], ["Rh", "2d", "1/3", "2/3", 0.9196], ["In", "2d", "1/3", "2/3", 0.6673]], "relaxed_in": "r²SCAN", "starting_structure": "a calculated one from the Alexandria database"}, "ground_state": {"method": "r²SCAN", "program": "our DFT code", "energy_above_hull_meV_per_atom": 8, "magnetic_order": "none"}, "notes_on_the_results": {"notes": ["Within 1.5 eV of the Fermi level the density of states, per eV and atom and averaged over about 0.1 eV, is highest (0.98) at the upper end of that range. Within 1.5 eV of the Fermi level it is lowest (0.12) at −0.10 eV."]}, "run_times": {"this_property": ["Our DFT code, r²SCAN single point with density of states (12 atoms, 324 k-points, 1,734-point k-mesh for the density of states): 21 s on 16 vCPUs (AMD EPYC)."]}}